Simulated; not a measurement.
{"formula": "ZnSe", "space_group": "F-43m", "property": "the optical frequencies, with the atoms that move in each", "method": {"name": "lattice dynamics at Γ, starting from the crystal as relaxed in revPBE", "program": "our DFT code", "run_in": "revPBE", "as_run": ["Our DFT code calculated the vibrations at Γ by perturbation theory in revPBE, for the relaxed crystal."], "in_general": "The harmonic frequencies at the zone centre of the primitive cell are calculated in the ground state's own method and magnetic order, for a metal or an insulator. They leave out the longitudinal shift, anharmonicity and the rest of the zone, so they can't show that a crystal is stable. Against 15 or more crystals' measurements, r²SCAN's and HSE06's highest frequency was typically 2 or 3% off, more if soft. Our DFT code gives the force constants, or VASP the forces on displaced atoms, from which our own scripts take them. The scripts impose the crystal's symmetry and the acoustic sum rule, and find the modes."}, "notes": ["Our DFT code calculated the vibrations at Γ by perturbation theory in revPBE, for the relaxed crystal."], "structure": {"cell": {"a": 5.787}, "sites": [["Zn", "4a", 0, 0, 0], ["Se", "4c", 0.25, 0.25, 0.25]], "relaxed_in": "revPBE", "starting_structure": "a measured one from the Crystallography Open Database"}, "values": {"lowest_optical_vibration_at_Γ_in_cm⁻¹": 187, "highest_vibration_at_Γ_without_the_longitudinal_shift_in_cm⁻¹": 187}, "notes_on_the_results": {"notes": ["Optical vibrations at Γ in cm⁻¹: 187 (×3). Its kinetic energy is 55% Zn and 45% Se. In a polar crystal these are the transverse frequencies.", "Each element's frequency in cm⁻¹, if one of its atoms moved in every primitive cell, all in step, with the other atoms held, as a root mean square over sites and directions: Zn 138 and Se 126. The root mean square of all the frequencies at Γ, with the three acoustic ones as zero, is 132 cm⁻¹."]}, "run_times": {"this_calculation": ["Our DFT code, revPBE DFPT Γ-point phonons with their ground state (2 atoms, 432 k-points): 4 s on 4 vCPUs (Intel Xeon)."]}}